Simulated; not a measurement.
{"formula": "RhZn3Ga", "space_group": "P2_13", "property": "optical response and colour of a metal", "method": {"name": "r²SCAN", "program": "dft", "known_error": "In our tests on 21 metals, its reflectance near 633 nm missed the measured one by 4 percentage points in the median, but by 19 to 28 in copper, TiN and AuAl₂, and in an earlier test by 38 in VN."}, "notes": ["The spectrum is that of independent particles, without local fields or spin–orbit coupling. The free electrons' damping isn't calculated, but taken as 0.1 eV. The transitions between bands are smeared by 0.1 eV, and their lifetimes, which would smooth peaks and dips, are left out.", "A reflectance is a flat surface's at normal incidence, and the colour is that of its mirror reflection in daylight. They and ε are means over polarisations. The film is free-standing and has that mean ε, and the sunlight is AM1.5G. The sphere is far smaller than the wavelength, and a value for a range is a mean over photon energy. The dip is the lowest clear local minimum from 390 to 750 nm, and its place is only rough.", "The lowest plasmon is taken as the first energy at which ε₁ rises through zero with an ε₂ under 2, or under 5 if that zero is sharp. The strongest peak of energy loss can lie far higher. Over 8 eV ε₁ often grazes zero, so the plasmon can be many eV wide, and another zero could have counted. Its energy hasn't been tested against measurement."], "values": {"unscreened_plasma_energy_of_free_electrons_eV": 4.18, "lowest_plasmon_eV": 15.24, "interband_onset_eV": null, "reflectance_percent": {"450 nm": 58, "550 nm": 53, "633 nm": 56, "650 nm": 57}, "permittivity_at_633_nm": {"ε1": 0.63, "ε2": 24}, "dip_in_reflectance": {"wavelength_nm": 560, "reflectance_percent": 53}, "interband_ε2": {"0.5 eV": 35, "0.75 eV": 34, "1 eV": 33, "1.25 eV": 30, "1.5 eV": 32, "2 eV": 24, "3 eV": 18, "5 eV": 9.8}, "colour_CIELAB": {"L*": 79, "a*": 1, "b*": -2, "C*": 3}, "sunlight_absorbed_by_an_opaque_piece_percent": 41, "daylight_through_a_10_nm_film_percent": 19, "absorption_of_a_small_sphere_in_water_um2_per_um3": {"400 to 700 nm": 12, "700 to 1350 nm": 4.4}, "mean_interband_ε2_from_800_to_2500_nm": 32}, "structure": {"cell": {"a": 6.58}, "sites": [["Rh", "4a", 0.3105, 0.3105, 0.3105], ["Zn", "12b", 0.0405, 0.6218, 0.1983], ["Ga", "4a", 0.9357, 0.9357, 0.9357]], "relaxed_in": "r²SCAN", "starting_structure": "a calculated one from the Alexandria database"}, "ground_state": {"method": "r²SCAN", "program": "dft", "energy_above_hull_meV_per_atom": 37, "magnetic_order": "none"}, "notes_on_the_results": {"notes": ["The mean ε₁ first rises through zero at 0.89 eV, but with an ε₂ of 38 that is too damped to count as a plasmon. The lowest zero that is sharp, or has little loss, is the plasmon at 15.24 eV.", "The mean ε₂ of the transitions between bands is already over 1 at 0.3 eV, the lowest energy that is looked at, so no onset is given. A clear window, in which it stays under 1 just above the plasmon, is looked for only where the plasmon lies under 5 eV.", "The absorption of a small sphere of it in water has no strong, clear peak between 0.5 and 5 eV, but rises to 55 μm² per μm³ by 5 eV. The sphere's plasmon needs ε₁ near −3.5 and a small ε₂."]}, "run_times": {"this_property": ["r²SCAN single point with independent-particle optics (20 atoms, 250 k-points, 243 bands, k·p interpolation between the k-points): 4.7 min on 4 vCPUs (Intel Xeon)."]}}